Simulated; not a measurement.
{"title": "A matched pair for the selective deposition of Mo: Mo(CO)₆, with no inhibitor, on Mo(110) and on chlorinated Si₃N₄", "precursor": "Mo(CO)₆ [hexacarbonylmolybdenum]", "co-reactant": "H₂ [hydrogen]", "series": ["Selective deposition: each precursor, with no inhibitor, on two surfaces. The first is bare Mo(110), and the second is β-Si₃N₄(0001) with 6.0 Cl and 6.0 NH per nm²", "Selective deposition: Mo(CO)₆ [hexacarbonylmolybdenum], with no inhibitor, on two surfaces. The first is bare Mo(110), and the second is each member in turn"], "method": "Plane-wave PAW DFT, on periodic slabs. Learned potentials quenched any glass and proposed the poses and paths, and r²SCAN+rVV10 refined the lowest, so it gives the structures, bond lengths and charges. The other functionals' energies are single points on those structures, with hybrids only where the slab has a gap. A lower pose or path may exist, and only a few sorts of first reaction were searched.", "known_errors": "Such calculations failed our test of whether they predict a measured selectivity. A kinetic rule, which we fixed beforehand, turned their energies into a call of growth on one surface, on the other, or with no selectivity. It was right for 22 of 50 published cases (44%), where always saying “no selectivity” is right for 25. Of the 25 selective cases it got 6 and had 3 backwards, and it called 9 of the other 25 selective. Where all the functionals agreed it was right for 19 of 38. On 24 further cases it got 11, as does that same guess. This tests the slabs, the energies and that rule together, and says nothing of any one energy's accuracy. The simpler comparisons of rates that are given here weren't tested themselves, and neither they nor the methods' agreement should be read as a forecast of whether or where a film grows. Each surface is one small, ideal patch, which is taken to stay as it is. A rate is that of the most reactive site that was found, however scarce, so a face with few such sites can seem as reactive as one with many. Steps, grain boundaries, dirt, later reactions, the precursor's decomposition in the gas and the growth of nuclei are left out, so a ratio of first steps' rates isn't a film's selectivity. This method's transition states missed our check against measurements: r²SCAN+rVV10 put 18 of 19, mostly of small molecules on silicon and metals, lower against the gas than experiments do, and was off by 0.38 eV on average (76% of their mean size, or 3.7 decades in a rate at 250 °C), and rev-vdW-DF2 by 0.30 eV (59%). A second check judged r²SCAN+rVV10's mean errors by pass marks that we fixed beforehand. Its measurements are mostly of small molecules, and its desorptions mostly of weakly bound ones, near 200 K. The 55 free-energy barriers to desorption from metals were 22% off, mostly too high, which passes, but is no better than guessing one value for all (rev-vdW-DF2 was 30% off, mostly too low, and misses). Without Au and Ag r²SCAN+rVV10's error is 32%, which would miss. The 31 on bare oxides and graphite were 18% off, which passes (rev-vdW-DF2 was 29% off, and misses). The 20 prefactors of desorption were 1.5 decades off, mostly too high, which only just passes, but is no better than guessing one value for all. The 16 free-energy barriers to a first reaction on metals were 26% off, mostly too low, which misses (rev-vdW-DF2 was 26% off, mostly too low, and misses). The 14 free-energy barriers to a layer's decomposition on metals were 51% off, mostly too high, which misses, and is no better than guessing one value for all (rev-vdW-DF2 was 50% off, and misses). The worst was four times too high, in a perfect layer that left its fragments no free site, and 3 more layers gave no value. The 10 chances that a precursor reacts at a collision were 4.2 decades off, too high in 8, which misses, and is no better than guessing one value for all (rev-vdW-DF2 was 4.0 decades off, too high in 8, and misses). About half of those references are our estimates from the dose that saturates a face, whereas the calculation is for its best site. The 12 chances that H₂ or CH₄ reacts at a collision with a metal were 1.6 decades off, too high in 12, which passes (rev-vdW-DF2 was 1.0 decades off, too high in 10, and passes). The 43 full layers' densities were 27% off, which misses. On metals the outcome was right for 42 of 43 molecules that react on heating, and 18 of 27 that leave whole, which misses. Another 5 of its slowest cases hadn't ended. No rate was checked for a precursor of Mo, Ru or Hf, on a native oxide, or for any precursor on a layer.", "definitions": "Energies are electronic ones, in eV, with no zero-point term. A binding energy, a top and a reaction energy count from the surface and the molecule apart, and are negative where they lie lower. A reaction's top is its highest saddle, or what stands in for one, and its products may lie higher still. Its barrier is that top above the whole molecule's bound state, as it's given. No barrier was searched between that state and the gas or a path's start, so the desorption barrier is taken as the binding's size. A reaction's values are those of the site where its path was followed, and its product may lie lower at another. A table of the fastest reaction's rates takes each method's own fastest at each temperature. A star marks what is bound to the surface, and ·H a molecule or ligand that has taken up a hydrogen.", "rates": {"about": "Rates are by transition-state theory, from each named method's energies on r²SCAN+rVV10's structures, with a value for each temperature. The spread is the range of the methods' logarithms. rev-vdW-DF2 and optB88-vdW are close kin, so their agreement shows little. Gases are ideal, with their translation, rigid rotation, symmetry number and spin. Calculated vibrations are r²SCAN+rVV10's harmonic ones, of the whole molecule and of the surface's light atoms that it engages. A small imaginary one counts as real, and any under 50 cm⁻¹ is raised to that. Every site is taken to cover 0.2 nm², to match the calculated one, to ignore its neighbours and to trap each molecule that strikes it while it's empty. Desorption follows from that by detailed balance. “At once” marks a constant over kT/h, about 10¹³ s⁻¹, where this theory fails and no spread is given. A reaction's rate is how fast an unreacted site is converted for good, if that were its only reaction. A product can fall back until its by-product leaves, or until a further step uses it up, which is assumed to take a second. Only the time that a site spends unreacted is counted, so a rate can exceed that step's. An H atom that splits off an arriving molecule on a metal is assumed not to return. The rate includes the wait for a molecule, so it can't exceed the collisions, and methods that all reach that limit may still differ on the barrier. Tunnelling, other conformers and a weakly bound molecule's free gliding are left out, so the spread isn't the whole error. These are single steps on an ideal face, and not rates of growth.", "celsius": [150, 250, 350], "pressures_Pa": {"precursor": 10, "co-reactant": 100}}, "surfaces": {"Mo(110)": {"is": "bare Mo(110)", "work_function_eV": {"r²SCAN+rVV10": 4.74}}, "chlorinated Si₃N₄": {"is": "β-Si₃N₄(0001) with 6.0 Cl and 6.0 NH per nm²", "note": "The crystal's own narrow channels run straight through the slab, to its held back. Its lowest empty level lies at its back.", "slab's_band_edges_from_the_vacuum_eV": {"r²SCAN+rVV10": {"highest_filled": -6.46, "lowest_empty": -1.82}, "HSE06-D3(BJ)": {"highest_filled": -7.08, "lowest_empty": -2.04}}}}, "precursor_on_the_clean_surfaces": {"Mo(110)": {"cell": "1.12 nm², 64 atoms before the gas, 3×3 k-points and 540 eV", "doubts": ["Some of these results are doubtful; see the notes after them."], "whole_molecule": {"held_by": "9 bonds between its C and the face's Mo, 4 bonds between its Mo and the face's Mo and 5 bonds between its O and the face's Mo", "shortest_distances_Å": {"its C to the face's Mo": 2.02, "its Mo to the face's Mo": 2.69, "its O to the face's Mo": 2.12}, "its_most_stretched_bond": "Mo–C, by 22%", "bader_charge_of_the_bound_molecule_e": -3.18, "binding_energy_eV": {"r²SCAN+rVV10": -5.35, "rev-vdW-DF2": -4.77, "optB88-vdW": -4.51, "spread": "0.84 eV (16%)"}, "vibrations": "calculated", "desorption": {"log10_prefactor_per_second_at_250_C": 20.0, "log10_rate_constant_per_second": {"r²SCAN+rVV10": [-44.3, -32.0, -23.7], "rev-vdW-DF2": [-37.4, -26.4, -19.0], "optB88-vdW": [-34.3, -23.9, -16.9], "spread": [10.0, 8.1, 6.8]}}}, "fastest_reaction_by_r²SCAN+rVV10_at_250_C": {"equation": "Mo(CO)₆ → Mo(CO)₅* + CO*", "doubts": ["Some of these results are doubtful; see the notes after them."], "sort": "scission of its Mo–CO bond", "lengths_at_its_top_Å": {"Mo–C, parting": 2.7}, "bader_charge_of_the_gas's_atoms_at_its_end_e": -3.06, "barrier_eV": {"r²SCAN+rVV10": 0.04, "rev-vdW-DF2": 0.15, "optB88-vdW": 0.19, "spread": "0.15 eV"}, "top_eV": {"r²SCAN+rVV10": -5.31, "rev-vdW-DF2": -4.62, "optB88-vdW": -4.32, "spread": "0.99 eV (19%)"}, "reaction_energy_eV": {"r²SCAN+rVV10": -5.92, "rev-vdW-DF2": -5.3, "optB88-vdW": -5.03, "spread": "0.89 eV (15%)"}, "vibrations": "calculated", "log10_prefactor_per_second_at_250_C": 12.5, "notes_on_the_results": {"doubts": ["One of its bonds parts where no saddle was located, so its saddle is that of another stage.", "Its reaction energy is that of a lower form of the product, to which no way was calculated."]}}, "log10_rate_of_the_fastest_reaction_per_site_per_second": {"r²SCAN+rVV10": [4.2, 4.1, 4.1], "rev-vdW-DF2": [4.2, 4.1, 4.1], "optB88-vdW": [4.2, 4.1, 4.1], "spread": [0.0, 0.0, 0.0]}, "notes_on_the_results": {"doubts": ["The bound molecule has a bond far longer than in the gas (Mo–C, by 22%), so it's only loosely called whole."]}}, "chlorinated Si₃N₄": {"cell": "1.50 nm², 141 atoms before the gas, 1×1 k-points and 540 eV", "whole_molecule": {"held_by": "no bond or hydrogen bond, going by distances", "shortest_distances_Å": {"its O to the face's Cl": 3.37}, "bader_charge_of_the_bound_molecule_e": -0.02, "binding_energy_eV": {"r²SCAN+rVV10": -0.39, "rev-vdW-DF2": -0.32, "optB88-vdW": -0.48, "HSE06-D3(BJ)": -0.46, "ωB97M-V": -0.43, "spread": "0.16 eV (41%)"}, "vibrations": "calculated", "desorption": {"log10_rate_constant_per_second": {"r²SCAN+rVV10": ["at once", "at once", "at once"], "rev-vdW-DF2": ["at once", "at once", "at once"], "optB88-vdW": [12.2, "at once", "at once"], "HSE06-D3(BJ)": [12.4, "at once", "at once"], "ωB97M-V": [12.8, "at once", "at once"]}}}, "fastest_reaction_by_r²SCAN+rVV10_at_250_C": {"equation": "Mo(CO)₆ → Mo(CO)₅* + CO", "sort": "loss of its CO to the gas", "lengths_at_its_top_Å": {"Mo–C, parting": 3.13, "Mo–Cl, forming": 3.29}, "barrier_eV": {"r²SCAN+rVV10": 1.56, "rev-vdW-DF2": 1.57, "optB88-vdW": 1.5, "HSE06-D3(BJ)": 1.52, "ωB97M-V": 1.45, "spread": "0.12 eV (8%)"}, "top_eV": {"r²SCAN+rVV10": 1.18, "rev-vdW-DF2": 1.25, "optB88-vdW": 1.02, "HSE06-D3(BJ)": 1.06, "ωB97M-V": 1.02, "spread": "0.23 eV (19%)"}, "reaction_energy_with_the_by_product_in_the_gas_eV": {"r²SCAN+rVV10": 0.99, "rev-vdW-DF2": 1.05, "optB88-vdW": 0.86, "HSE06-D3(BJ)": 0.83, "ωB97M-V": 0.77, "spread": "0.28 eV (28%)"}, "desorption_barrier_of_the_by_product_eV": {"r²SCAN+rVV10": 0.13, "rev-vdW-DF2": 0.12, "optB88-vdW": 0.18, "HSE06-D3(BJ)": 0.16, "ωB97M-V": 0.15, "spread": "0.06 eV (46%)"}, "vibrations": "calculated", "log10_prefactor_per_second_at_250_C": 13.5}, "log10_rate_of_the_fastest_reaction_per_site_per_second": {"r²SCAN+rVV10": [-14.1, -11.2, -9.3], "rev-vdW-DF2": [-15.0, -12.0, -9.9], "optB88-vdW": [-12.2, -9.8, -8.0], "HSE06-D3(BJ)": [-12.7, -10.1, -8.4], "ωB97M-V": [-12.2, -9.8, -8.0], "spread": [2.8, 2.2, 1.9]}}}, "co_reactant_on_the_clean_surface": {"Mo(110)": {"cell": "1.12 nm², 64 atoms before the gas, 3×3 k-points and 510 eV", "whole_molecule": {"held_by": "2 bonds between its H and the face's Mo", "shortest_distances_Å": {"its H to the face's Mo": 1.88}, "its_most_stretched_bond": "H–H, by 17%", "bader_charge_of_the_bound_molecule_e": -0.17, "binding_energy_eV": {"r²SCAN+rVV10": -0.5, "rev-vdW-DF2": -0.4, "optB88-vdW": -0.35, "spread": "0.15 eV (30%)"}, "vibrations": "calculated", "desorption": {"log10_prefactor_per_second_at_250_C": 14.5, "log10_rate_constant_per_second": {"r²SCAN+rVV10": [9.2, 10.2, 10.9], "rev-vdW-DF2": [10.3, 11.1, 11.7], "optB88-vdW": [10.9, 11.6, 12.1], "spread": [1.7, 1.4, 1.2]}}}, "fastest_reaction_by_r²SCAN+rVV10_at_250_C": {"equation": "H₂ → H* + H*", "sort": "scission of its H–H bond", "lengths_at_its_top_Å": {"H–H, parting": 1.06}, "bader_charge_of_the_gas's_atoms_at_its_end_e": -0.98, "barrier_eV": {"r²SCAN+rVV10": 0.05, "rev-vdW-DF2": 0.07, "optB88-vdW": 0.08, "spread": "0.03 eV"}, "top_eV": {"r²SCAN+rVV10": -0.45, "rev-vdW-DF2": -0.34, "optB88-vdW": -0.27, "spread": "0.18 eV (40%)"}, "reaction_energy_eV": {"r²SCAN+rVV10": -1.62, "rev-vdW-DF2": -1.41, "optB88-vdW": -1.33, "spread": "0.29 eV (18%)"}, "vibrations": "calculated"}, "log10_rate_of_the_fastest_reaction_per_site_per_second": {"r²SCAN+rVV10": [6.3, 6.2, 6.2], "rev-vdW-DF2": [6.3, 6.2, 6.1], "optB88-vdW": [6.2, 6.2, 6.1], "spread": [0.1, 0.0, 0.1]}}}, "comparison": {"about": "These are calculated steps on ideal slabs, and no forecast of whether or where a film grows, even where the methods agree. A rule that we built on such steps called 22 of 50 published cases of selective deposition rightly (44%), where always saying “no selectivity” gets 25. What follows comes from the same states as the rates above. The precursor's uptake is how often an empty site gains it for at least a second. Where the bound molecule stays that long, every collision is assumed to count, less any that a calculated saddle before that state turns back. Otherwise it's the collisions times the chance of its likeliest reaction that leaves its central atom there. It has a range where a product can fall back or carry that atom off, or where the whole molecule, if it ignored its neighbours, would fill most sites but leaves within a second, as the further step that uses that state up takes a second or no time. Where r²SCAN+rVV10 has a by-product leave within that second, its calculated exit is the further step, and gives no range.", "log10_of_the_precursor's_uptake_on_Mo(110)_over_that_on_chlorinated Si₃N₄": {"r²SCAN+rVV10": [18.3, 15.4, 13.4], "rev-vdW-DF2": [19.2, 16.1, 14.0], "optB88-vdW": [16.4, 13.9, 12.2], "spread": [2.8, 2.2, 1.8]}, "at_250_C": "By r²SCAN+rVV10, on Mo(110) the precursor binds by 5.4 eV and stays, and is assumed to be taken up at every collision, which is an upper limit, as any barrier on its way in is left out. On Mo(110) its bound state already has a bond far longer than in the gas, and so is partly reacted. On chlorinated Si₃N₄ the precursor is taken up by reacting (Mo(CO)₆ → Mo(CO)₅* + CO), at under 10^-10 s⁻¹. Its calculated uptake is at least tenfold faster on Mo(110) by all 3 methods."}, "run_times": {"about": "Measured hours of all the calculations that this pair draws on, most of which other records share. A card is a GPU.", "programs": ["dft", "dft", "PET-MAD-S 1.6.0", "dft-python", "simple-dftd3 1.7"], "r²SCAN+rVV10": {"core_hours": 221.37}, "rev-vdW-DF2": {"core_hours": 16.22}, "optB88-vdW": {"core_hours": 21.9}, "HSE06-D3(BJ)": {"core_hours": 18.42}, "ωB97M-V": {"core_hours": 30.48, "card_hours": 0.01}, "searches, and other runs": {"core_hours": 88.62, "card_hours": 0.05}}}